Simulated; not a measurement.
{"formula": "C14H14N2O4", "space_group": "P-1", "property": "refractive index and optical absorption", "method": {"name": "r²SCAN+rVV10 by independent particles, moved to HSE06's gap, without excitons, local fields, phonons or spin–orbit coupling", "program": "dft", "known_error": "In our tests on three crystals of molecules or rare-gas atoms the refractive index was 6 to 9% too high, partly because their relaxed cells are denser than the measured ones."}, "notes": ["Local fields, which are strong in a molecule or a molecular ion, would lower the index most along its bonds, and can halve the birefringence, though they hardly changed a carbonate's.", "The onsets rest on HSE06's gap, which is too narrow in such crystals, and leave out excitons, which lower a real edge and so take back much of that error, or reverse it. In our two tests, that gap lay 0.3 and 0.4 eV above the measured edge of absorption.", "Coordinates of k are in the reciprocal axes of the conventional cell.", "The remaining notes are on the crystal's structure and ground state.", "In a crystal of molecules, the gap in r²SCAN+rVV10 was typically 35 to 45% narrower than by G₀W₀ in our tests."], "values": {"refractive_index_at_long_wavelengths": 1.76, "electronic_permittivity": 3.09, "refractive_index_at_589_nm": 1.8, "refractive_index_at_589_nm_by_polarisation": {"at 53° from a": 1.5, "at 37° from b": 1.9, "at 41° from c": 1.97}, "birefringence_at_long_wavelengths": 0.42, "birefringence_at_589_nm": 0.471, "abbe_number": 25, "onset_of_direct_absorption_at_1_per_μm_eV": 4.37, "onset_above_band_gap_eV": 0.07, "onset_of_direct_absorption_at_10_per_μm_eV": 4.74, "direct_absorption_at_589_nm_per_μm": 0, "efficiency_of_an_ideal_solar_cell_0.5_μm_thick_by_direct_absorption_percent": 0.0}, "structure": {"cell": {"a": 5.29, "b": 5.918, "c": 9.878, "alpha": 87.99, "beta": 83.43, "gamma": 72.97}, "sites": [["C", "2i", 0.0667, 0.0966, 0.4889], ["C", "2i", 0.0802, 0.5336, 0.048], ["C", "2i", 0.1225, 0.4159, 0.1723], ["C", "2i", 0.1978, 0.7158, 0.0181], ["C", "2i", 0.221, 0.1188, 0.6043], ["C", "2i", 0.2804, 0.4791, 0.2577], ["C", "2i", 0.3486, 0.7695, 0.111], ["H", "2i", 0.0334, 0.2769, 0.2046], ["H", "2i", 0.0785, 0.7318, 0.5257], ["H", "2i", 0.178, 0.8145, 0.9236], ["H", "2i", 0.2048, 0.0644, 0.3957], ["H", "2i", 0.3211, 0.3899, 0.354], ["H", "2i", 0.4418, 0.9102, 0.0924], ["H", "2i", 0.4435, 0.2995, 0.6633], ["O", "2i", 0.2345, -0.0014, 0.7079], ["O", "2i", 0.3423, 0.2843, 0.5804], ["N", "2i", 0.3914, 0.6529, 0.2281]], "relaxed_in": "r²SCAN+rVV10", "starting_structure": "a measured one from the Crystallography Open Database"}, "ground_state": {"method": "r²SCAN+rVV10", "program": "dft", "energy_above_hull_meV_per_atom": 174, "magnetic_order": "none"}, "notes_on_the_results": {"notes": ["Every transition is moved up by 1.13 eV, which makes the least direct gap 4.31 eV, as in HSE06. That is also its band gap, to within 0.02 eV.", "The transition across r²SCAN+rVV10's least direct gap, at the zone-boundary point k = (0.5, 0.5, 0.5), is forbidden or nearly so: its Kane energy 2|p|²/m is under 0.01 eV. The first transition at that point whose mean Kane energy is 1 eV or more lies 0.46 eV higher.", "Some polarisation reaches 1 per μm at 4.34 eV, and at 4.87 eV all of them do, a spread of 0.53 eV. The first polarisation lies at 40° from c and the last at 52° from a, 85° apart.", "Up to 11 eV, the mean ε₂, smoothed by 0.1 eV, has 6 peaks, of which the lowest in energy and the most prominent are 4.8 at 5.2 eV, 2.3 at 6.2 eV, 2.3 at 7.0 eV and 2.5 at 8.3 eV."]}, "run_times": {"this_property": ["HSE06 single point with band energies (34 atoms, 24 k-points, bands at 6 k-points): 18 s on 16 vCPUs (Intel Xeon).", "r²SCAN+rVV10 single point with independent-particle optics (34 atoms, 72 k-points, 129 bands, k·p interpolation between the k-points): 36 s on 16 vCPUs (Intel Xeon).", "r²SCAN+rVV10 single point with independent-particle optics (34 atoms, 72 k-points, 1 k-point for the optics, 47 empty bands): 26 s on 16 vCPUs (Intel Xeon).", "Together these used 21 vCPU-minutes."]}}